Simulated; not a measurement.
{"formula": "ScTaGa", "space_group": "P4/nmm", "property": "Bader charges", "method": {"name": "r²SCAN, with Bader's analysis of the density", "program": "our DFT code", "known_error": "In our tests on over 100 crystals, our DFT code's and VASP's mean charges of an element differed by 0.01 e in the median, and by about 0.3 e at most, in perchlorates, where our DFT code's match a calculation with all the electrons."}, "notes": ["A Bader charge is not an oxidation state: in a salt it's usually smaller, and in an alloy it also counts how the atoms share the space.", "Our own script averages the atoms' charges, and gives any maximum of the density on a bond between two like atoms of a non-metal or metalloid to those atoms.", "Electrons between the atoms, as in an electride, count as an atom's unless the density has a maximum there.", "The values leave out spin–orbit coupling."], "values": {"mean_charges_e": {"Sc": 1.54, "Ta": 0.08, "Ga": -1.62}, "mean_basin_volumes_Å3": {"Sc": 12.3, "Ta": 19.2, "Ga": 26.5}}, "structure": {"origin_choice": 2, "cell": {"a": 3.928, "c": 7.517}, "sites": [["Sc", "2c", 0.25, 0.25, 0.3408], ["Ta", "2a", 0.75, 0.25, 0], ["Ga", "2c", 0.25, 0.25, 0.7329]], "relaxed_in": "r²SCAN", "starting_structure": "a calculated one from the Alexandria database"}, "ground_state": {"method": "r²SCAN", "program": "our DFT code", "energy_above_hull_meV_per_atom": 17, "magnetic_order": "none"}, "run_times": {"this_property": ["Our DFT code, r²SCAN single point with Bader charges (6 atoms, 810 k-points): 23 s on 4 vCPUs (AMD EPYC)."]}}